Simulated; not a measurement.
{"subject": "A step of wet etching: the Ge–Si bond of GeH₂(SiH₃)–SiH₃, attacked in water by HO₂⁻, as an oxidant, with no further water molecules", "context": "The cluster is a free molecule that stands for one site of SiGe, with no lattice to hold it. The etchant is met in the SC-1 clean. Clusters and etchants are crossed systematically, so this needn't be a workable etch, and one step's rate isn't a film's etch rate.", "cluster_smiles": "[SiH3][GeH2:1][SiH3:2]", "etchant_smiles": "[O-:3][OH:4]", "numbered_atoms": "1 is the centre, 2 leaves it, and 3 or an atom like it attacks, and parts from 4. Protons on N, O, S and halogens are free to move, so the names are of the starting forms.", "total_charge": -1, "method": {"search": "A learned potential (OrbMol-v2), with a correction for the solvent that we fitted to DFT, searched at random for the complexes, intermediates and saddles, with protons passing directly or by way of the other molecules. It kept only paths on which the named etchant breaks the named bond, though a water may bind the centre too, and which leave the cluster's other bonds whole. So an attack by another of the molecules, on another bond or on a capping group may be faster. Most of that search ran on a quicker network that we taught to copy the potential, which then refined the lowest. All structures are closed shells, so no path by way of radicals, or of the solid's own electrons and holes, was searched.", "structures_and_vibrations": "B3LYP-D4 in PySCF, in a C-PCM continuum of water with SMD's radii (but at least 2 Å for metals), then converged the lowest candidates, followed each saddle downhill to both its ends by relaxations in short steps, and gave the vibrations, by differences of its forces. Its basis is def2-SVP on H to F, and def2-TZVP on heavier atoms without the main groups' f functions, with diffuse functions on N, chalcogens and halogens. Every structure, vibration and energy here is from DFT or beyond. ", "energies": "Final energies are single points by PySCF, in the def2-TZVPD basis with density fitting, in SMD's continuum of water at 25 °C, with SMD18's radii for Br and I and at least 2 Å for each metal. Elements past Kr have def2's scalar-relativistic core potentials, and there is no other relativity, no spin–orbit coupling and no counterpoise correction. The second continuum is C-PCM, with 1.2 times the van der Waals radii (1.32 Å for H, and at least 2.4 Å for metals) and no surface tensions. The values in a vacuum are on the same structures. There most ions with two or more negative charges don't bind their last electrons, which only the basis holds in. CCSD(T) is a composite estimate of its basis limit in a vacuum, with ωB97M-V's solvation energy added: Hartree–Fock in quadruple zeta, MP2's correlation extrapolated from triple and quadruple zeta (both by PySCF), and Psi4's DLPNO-CCSD(T) less its local MP2 in triple zeta, with its normal cut-offs, but for a tight one on pairs and looser ones on triples. The bases are jun-cc-pV(n+d)Z for H, B to F and Al to Cl, cc-pwCVnZ for the d block, and aug-cc-pwCVnZ less its highest diffuse shell for the heavier p block, with core potentials from Cu on. The d block's outer cores and the heavier p block's d shells are correlated, and other cores are frozen. On 14 small reactions of ours, the local approximation was 0.014 eV (0.6% of their mean size) from canonical CCSD(T) on average, and at most 0.04 eV (3%), and bound every complex a little too weakly.", "charges_and_bond_orders": "Charges, Wiberg's bond orders (both in intrinsic atomic orbitals) and frontier levels are ωB97M-V's in SMD. Atoms are numbered by their lines in that point's own structure, and angles are in degrees.", "free_energies": "A free energy adds to each method's energy the zero-point and thermal terms of a rigid rotor and harmonic oscillator, with Grimme's free-rotor entropy for soft modes, at 1 mol/L. Each state is the lowest arrangement that was found for it, with no symmetry number or entropy of conformers, so values are for one bond. Changes of conformer and of hydrogen bonds, the moves of protons away from an intermediate's centre or within the reactants' and products' complexes, and a metal's uptake of water are all taken to be fast.", "barriers_and_rates": "The barrier is the largest rise in free energy along the path, from the separate reactants, their complex, or any intermediate that is reached before that rise's top. B3LYP-D4, with estimated thermal terms, judges which minima off the path are so reached. But where such a minimum seemed deep enough to raise the barrier, and its way in lay within about 30 kJ/mol of that top, ωB97M-V at 25 °C settles it for all methods. Every method's barrier is along the path that is lowest by ωB97M-V, which needn't be its own lowest. Rates are Eyring's, with no tunnelling or recrossing. The continuum is that of pure water at 25 °C at every temperature, which is a rough stand-in for a hot or concentrated bath, and its own entropy is counted in the energy. Bringing molecules together costs a gas's entropy here, so a barrier from the separate reactants probably grows too fast with temperature, by roughly 15 kJ/mol in 100 K, and these rates give no reliable activation energy."}, "known_errors": "These calculations missed their check against measurements, in every method. On 31 measured rates of molecules in water, ωB97M-V's barriers are 13 kJ/mol (17%) off on average, which is over a hundredfold in rate. It orders 49 of 53 clearly different pairs of molecules' rates rightly, but its differences are about as far off as the measured ones are large. Against 19 etch rates of Si, Ge and their compounds, each taken as one site's barrier, it's 27 kJ/mol (30%) off, and orders only 16 of 21 clear pairs rightly, so it doesn't predict selectivities. Its 22 activation energies are 30 kJ/mol (51%) too low on average. No molecule tested an oxidation, fluoride's attack on Si, or any bond of Si or Ge but Si–O, and nothing tested HfO₂, ZrO₂, a low-k film or any III–V compound but AlN. For bonds of Ge, ωB97M-V rightly makes SiGe slower than Si in TMAH, but with a barrier 40 kJ/mol (46%) too high. That of Ge in H₂O₂ is 57 (83%) too high, which wrongly makes it slower than Si there, though it really etches far faster. The continuum alone hydrates a small ion too weakly, so with few waters the separate reactants lie too high, by tens of kJ/mol where there are none, and the levels above them are too low. The barrier can still be much higher, with so little water to carry a proton or hydrate the group that leaves. In our oxidations by peroxides, ωB97M-V is on average 14 kJ/mol (about 12% of the barrier) above CCSD(T) at 100 highest saddles whose O–O is over 1.7 Å, by up to 49, but on average level with it at 292 shorter ones. So a barrier with a long O–O is probably too high, and its choice between two mechanisms with unlike O–O lengths is unreliable. The products' complex is the lowest oxidised form that was found, which may lie further steps beyond the last saddle. In our own tests, three new searches in place of the one, with an earlier and less thorough way of following them up, moved 102 barriers by 4 kJ/mol (6%) on average, 13 of them by over 10, and by at most 26. Converging and vibrating the structures again in a triple-zeta basis on every atom moved 21 smaller cases' barriers by 1.2 kJ/mol (1.4%) on average, and by at most 4. The forces leave out the grid's response. Adding it, on a finer grid, moved 34 structures' free energies by 0.3 kJ/mol on average (0.4% of a typical barrier), and by at most 3.", "separate_reactants": {"about": "The zero of every level is the cluster alone at 1 mol/L, and the etchant together with its waters at 1 mol/L, each in the continuum.", "cluster": {"centre": "Ge2", "centre's_charge": 0.05, "centre's_neighbours": [{"atoms": "Ge2–Si3", "group": "SiH₃, which leaves", "length_ang": 2.391, "bond_order": 1.0, "charge": 0.44}, {"atoms": "Ge2–Si1", "group": "SiH₃", "length_ang": 2.391, "bond_order": 1.0, "charge": 0.44, "angle_from_the_leaving_atom": 111}, {"atoms": "Ge2–H7", "group": "H", "length_ang": 1.545, "bond_order": 0.97, "charge": -0.07, "angle_from_the_leaving_atom": 109}, {"atoms": "Ge2–H8", "group": "H", "length_ang": 1.545, "bond_order": 0.97, "charge": -0.07, "angle_from_the_leaving_atom": 109}], "highest_filled_eV": -9.633, "lowest_empty_eV": 1.108}, "etchant_with_its_waters": {"molecules": "HO₂⁻", "highest_filled_eV": -8.118}}, "mechanism": "oxidation in several steps", "lowest_path_found": [{"point": "the reactants' complex", "molecules": "GeSi₂H₈ + HO₂⁻", "free_energy_at_25_C_kJ_per_mol": {"ωB97M-V": 24.4, "PBE0-D3(BJ)": 25.2, "r²SCAN-D4": 23.2, "LC-ωPBE-D3(BJ)": 26.6, "CCSD(T)": 25.0, "ωB97M-V in C-PCM": 29.6}, "energy_without_thermal_terms_by_ωB97M-V_kJ_per_mol": -10.6, "centre": "Ge2", "centre's_charge": 0.05, "centre's_neighbours": [{"atoms": "Ge2–Si3", "group": "SiH₃, which leaves", "length_ang": 2.389, "bond_order": 1.0, "charge": 0.44}, {"atoms": "Ge2–Si1", "group": "SiH₃", "length_ang": 2.39, "bond_order": 1.0, "charge": 0.44, "angle_from_the_leaving_atom": 114}, {"atoms": "Ge2–H9", "group": "H", "length_ang": 1.546, "bond_order": 0.97, "charge": -0.07, "angle_from_the_leaving_atom": 109}, {"atoms": "Ge2–H10", "group": "H", "length_ang": 1.546, "bond_order": 0.97, "charge": -0.07, "angle_from_the_leaving_atom": 109}]}, {"point": "saddle 1", "what": "Between the two ends of its descents, Si3–O4 forms.", "unstable_mode_per_cm": "41i", "that_mode_mostly_changes": ["Si3–O4"], "free_energy_at_25_C_kJ_per_mol": {"ωB97M-V": 27.0, "PBE0-D3(BJ)": 30.2, "r²SCAN-D4": 25.2, "LC-ωPBE-D3(BJ)": 31.7, "CCSD(T)": 29.8, "ωB97M-V in C-PCM": 25.1}, "energy_without_thermal_terms_by_ωB97M-V_kJ_per_mol": -12.2, "centre": "Ge2", "centre's_charge": 0.06, "centre's_neighbours": [{"atoms": "Ge2–Si3", "group": "SiH₃, which leaves", "length_ang": 2.385, "bond_order": 1.0, "charge": 0.45}, {"atoms": "Ge2–Si1", "group": "SiH₃", "length_ang": 2.389, "bond_order": 1.0, "charge": 0.44, "angle_from_the_leaving_atom": 112}, {"atoms": "Ge2–H9", "group": "H", "length_ang": 1.547, "bond_order": 0.96, "charge": -0.08, "angle_from_the_leaving_atom": 111}, {"atoms": "Ge2–H10", "group": "H", "length_ang": 1.55, "bond_order": 0.96, "charge": -0.08, "angle_from_the_leaving_atom": 110}], "other_changing_bonds": [{"atoms": "Si3–O4", "length_ang": 3.124, "bond_order": 0.04}]}, {"point": "intermediate 1", "what": "an intermediate with the bond whole", "molecules": "GeSi₂H₉O₂⁻", "free_energy_at_25_C_kJ_per_mol": {"ωB97M-V": -19.8, "PBE0-D3(BJ)": -21.6, "r²SCAN-D4": -28.7, "LC-ωPBE-D3(BJ)": -7.2, "CCSD(T)": -20.2, "ωB97M-V in C-PCM": -49.9}, "energy_without_thermal_terms_by_ωB97M-V_kJ_per_mol": -61.5, "centre": "Ge2", "centre's_charge": -0.16, "centre's_neighbours": [{"atoms": "Ge2–Si3", "group": "SiH₃(O), which leaves", "length_ang": 2.611, "bond_order": 0.66, "charge": 0.75}, {"atoms": "Ge2–Si1", "group": "SiH₃", "length_ang": 2.411, "bond_order": 1.01, "charge": 0.37, "angle_from_the_leaving_atom": 116}, {"atoms": "Ge2–H9", "group": "H", "length_ang": 1.578, "bond_order": 0.95, "charge": -0.13, "angle_from_the_leaving_atom": 118}, {"atoms": "Ge2–H10", "group": "H", "length_ang": 1.578, "bond_order": 0.95, "charge": -0.13, "angle_from_the_leaving_atom": 118}]}, {"point": "saddle 2", "what": "Between the two ends of its descents, Ge2–O4 forms, Ge2–Si3 breaks and O4–O5 breaks.", "unstable_mode_per_cm": "401i", "that_mode_mostly_changes": ["O4–O5", "Ge2–O4"], "free_energy_at_25_C_kJ_per_mol": {"ωB97M-V": 13.2, "PBE0-D3(BJ)": 0.3, "r²SCAN-D4": -28.2, "LC-ωPBE-D3(BJ)": 36.7, "CCSD(T)": 1.3, "ωB97M-V in C-PCM": -17.0}, "energy_without_thermal_terms_by_ωB97M-V_kJ_per_mol": -27.0, "centre": "Ge2", "centre's_charge": -0.08, "centre's_neighbours": [{"atoms": "Ge2–Si3", "group": "SiH₃(O), which leaves", "length_ang": 2.606, "bond_order": 0.55, "charge": 0.78}, {"atoms": "Ge2–Si1", "group": "SiH₃", "length_ang": 2.398, "bond_order": 1.01, "charge": 0.39, "angle_from_the_leaving_atom": 117}, {"atoms": "Ge2–O4", "group": "O(O)(Si)", "length_ang": 2.624, "bond_order": 0.15, "charge": -0.59, "hydrogen_bonds_accepted": 0, "angle_from_the_leaving_atom": 39}, {"atoms": "Ge2–H9", "group": "H", "length_ang": 1.572, "bond_order": 0.94, "charge": -0.13, "angle_from_the_leaving_atom": 106}, {"atoms": "Ge2–H10", "group": "H", "length_ang": 1.564, "bond_order": 0.96, "charge": -0.11, "angle_from_the_leaving_atom": 120}], "other_changing_bonds": [{"atoms": "O4–O5", "length_ang": 1.609, "bond_order": 0.84}]}, {"point": "the products' complex", "molecules": "GeSiH₆O + SiH₃O⁻", "free_energy_at_25_C_kJ_per_mol": {"ωB97M-V": -427.1, "PBE0-D3(BJ)": -412.2, "r²SCAN-D4": -428.8, "LC-ωPBE-D3(BJ)": -419.9, "CCSD(T)": -432.7, "ωB97M-V in C-PCM": -444.9}, "energy_without_thermal_terms_by_ωB97M-V_kJ_per_mol": -474.1, "centre": "Ge2", "centre's_charge": 0.66, "centre's_neighbours": [{"atoms": "Ge2–Si3", "group": "SiH₃(O), which leaves", "length_ang": 4.218, "bond_order": 0, "charge": 1.0}, {"atoms": "Ge2–Si1", "group": "SiH₃", "length_ang": 2.397, "bond_order": 0.97, "charge": 0.4}, {"atoms": "Ge2–O5", "group": "OH", "length_ang": 1.813, "bond_order": 0.79, "charge": -0.94, "hydrogen_bonds_accepted": 0}, {"atoms": "Ge2–H9", "group": "H", "length_ang": 1.549, "bond_order": 0.92, "charge": -0.12}, {"atoms": "Ge2–H10", "group": "H", "length_ang": 1.544, "bond_order": 0.94, "charge": -0.1}]}], "barrier": {"at_25_C_kJ_per_mol": {"ωB97M-V": 35.1, "PBE0-D3(BJ)": 30.2, "r²SCAN-D4": 25.2, "LC-ωPBE-D3(BJ)": 43.8, "CCSD(T)": 29.8, "ωB97M-V in C-PCM": 38.1}, "range_over_the_methods_kJ_per_mol": 18.6, "that_range_as_percent_of_ωB97M-V's_barrier": 53, "by_ωB97M-V_it_runs": "from intermediate 2, a side well that is reached more easily than that top, to saddle 2", "its_parts_by_ωB97M-V_kJ_per_mol": {"energy_in_a_vacuum": 36.6, "the_continuum": -1.3, "zero_point_energy": -3.0, "thermal_enthalpy": -1.1, "minus_T_times_entropy": 4.0}, "the_same_rise_by_the_structures'_B3LYP-D4_kJ_per_mol": 21.4}, "rates": [{"celsius": 25, "barrier_by_ωB97M-V_kJ_per_mol": 35.1, "log10_of_the_rate_per_second_with_1_mol_per_L_of_etchant": {"ωB97M-V": 6.6, "PBE0-D3(BJ)": 7.5, "r²SCAN-D4": 8.4, "LC-ωPBE-D3(BJ)": 5.1, "CCSD(T)": 7.6, "ωB97M-V in C-PCM": 6.1}}, {"celsius": 80, "barrier_by_ωB97M-V_kJ_per_mol": 35.6, "log10_of_the_rate_per_second_with_1_mol_per_L_of_etchant": {"ωB97M-V": 7.6, "PBE0-D3(BJ)": 7.4, "r²SCAN-D4": 8.1, "LC-ωPBE-D3(BJ)": 6.3, "CCSD(T)": 7.5, "ωB97M-V in C-PCM": 7.2}}], "another_path": {"mechanism": "oxidation in several steps", "points": ["the reactants' complex", "saddle 1", "intermediate 1", {"point": "held point 1", "what": "No lower saddle was found for this part, in which Ge2–Si3 breaks. In its place this is the structure relaxed with Ge2–Si3 held apart, from which DFT falls to the bonded side when it's let go.", "force_left_on_that_bond_eV_per_ang": 0.13, "free_energy_at_25_C_kJ_per_mol": {"ωB97M-V": -12.4, "PBE0-D3(BJ)": -2.1, "r²SCAN-D4": -11.5, "LC-ωPBE-D3(BJ)": 14.4, "CCSD(T)": -11.5, "ωB97M-V in C-PCM": -42.4}, "energy_without_thermal_terms_by_ωB97M-V_kJ_per_mol": -49.6, "centre": "Ge2", "centre's_charge": -0.5, "centre's_neighbours": [{"atoms": "Ge2–Si3", "group": "SiH₃(O), which leaves", "length_ang": 3.906, "bond_order": 0.06, "charge": 0.99}, {"atoms": "Ge2–Si1", "group": "SiH₃", "length_ang": 2.438, "bond_order": 1.05, "charge": 0.33, "angle_from_the_leaving_atom": 80}, {"atoms": "Ge2–H9", "group": "H", "length_ang": 1.604, "bond_order": 0.95, "charge": -0.15, "angle_from_the_leaving_atom": 143}, {"atoms": "Ge2–H10", "group": "H", "length_ang": 1.604, "bond_order": 0.95, "charge": -0.15, "angle_from_the_leaving_atom": 123}], "other_imaginary_modes_counted_as_real_per_cm": ["14i"]}, {"point": "intermediate 2", "what": "an intermediate with the bond broken and nothing in its place", "molecules": "SiH₄O₂ + GeSiH₅⁻", "free_energy_at_25_C_kJ_per_mol": {"ωB97M-V": -22.0, "PBE0-D3(BJ)": -16.3, "r²SCAN-D4": -27.6, "LC-ωPBE-D3(BJ)": 1.9, "CCSD(T)": -21.7, "ωB97M-V in C-PCM": -55.1}, "energy_without_thermal_terms_by_ωB97M-V_kJ_per_mol": -62.2, "centre": "Ge2", "centre's_charge": -0.44, "centre's_neighbours": [{"atoms": "Ge2–Si3", "group": "SiH₃(O), which leaves", "length_ang": 4.451, "bond_order": 0, "charge": 1.02}, {"atoms": "Ge2–Si1", "group": "SiH₃", "length_ang": 2.429, "bond_order": 1.04, "charge": 0.34, "angle_from_the_leaving_atom": 70}, {"atoms": "Ge2–H9", "group": "H", "length_ang": 1.595, "bond_order": 0.95, "charge": -0.14, "angle_from_the_leaving_atom": 126}, {"atoms": "Ge2–H10", "group": "H", "length_ang": 1.594, "bond_order": 0.95, "charge": -0.14, "angle_from_the_leaving_atom": 136}]}, {"point": "saddle 3", "what": "Between the two ends of its descents, Ge2–O5 forms and O4–O5 breaks.", "unstable_mode_per_cm": "432i", "that_mode_mostly_changes": ["O4–O5", "Ge2–O5"], "free_energy_at_25_C_kJ_per_mol": {"ωB97M-V": 13.4, "PBE0-D3(BJ)": 10.8, "r²SCAN-D4": -19.7, "LC-ωPBE-D3(BJ)": 51.3, "CCSD(T)": 5.0, "ωB97M-V in C-PCM": -19.0}, "energy_without_thermal_terms_by_ωB97M-V_kJ_per_mol": -17.6, "centre": "Ge2", "centre's_charge": -0.41, "centre's_neighbours": [{"atoms": "Ge2–Si3", "group": "SiH₃(O), which leaves", "length_ang": 5.151, "bond_order": 0, "charge": 1.03}, {"atoms": "Ge2–Si1", "group": "SiH₃", "length_ang": 2.426, "bond_order": 1.04, "charge": 0.35, "angle_from_the_leaving_atom": 128}, {"atoms": "Ge2–O5", "group": "OH(O)", "length_ang": 2.877, "bond_order": 0.14, "charge": -0.43, "hydrogen_bonds_accepted": 0, "angle_from_the_leaving_atom": 18}, {"atoms": "Ge2–H9", "group": "H", "length_ang": 1.59, "bond_order": 0.95, "charge": -0.14, "angle_from_the_leaving_atom": 98}, {"atoms": "Ge2–H10", "group": "H", "length_ang": 1.591, "bond_order": 0.95, "charge": -0.14, "angle_from_the_leaving_atom": 129}], "other_changing_bonds": [{"atoms": "O4–O5", "length_ang": 1.603, "bond_order": 0.87}], "other_imaginary_modes_counted_as_real_per_cm": ["13i"]}, "the products' complex"], "barrier_at_25_C_kJ_per_mol": {"ωB97M-V": 35.3, "PBE0-D3(BJ)": 32.4, "r²SCAN-D4": 25.2, "LC-ωPBE-D3(BJ)": 58.5, "CCSD(T)": 29.8, "ωB97M-V in C-PCM": 36.1}}, "net_reaction": {"about": "That bond's reaction with the neutral reagent, between separate molecules in the continuum with no explicit water, each at 1 mol/L but for water, which is pure. The path's own products may differ from these, as by taking up water. Against eight measured equilibria, ωB97M-V's net reactions are 28 kJ/mol (109%) too favourable for the four in which HF replaces a borate's OH, and 6 (47%) off on average for the rest.", "smiles": "OO + [SiH3][GeH2][SiH3] >> O + [SiH3][O][GeH2][SiH3]", "free_energy_at_25_C_kJ_per_mol": {"ωB97M-V": -418.4, "PBE0-D3(BJ)": -397.1, "r²SCAN-D4": -407.7, "LC-ωPBE-D3(BJ)": -411.7, "CCSD(T)": -424.4, "ωB97M-V in C-PCM": -416.4}, "energy_without_thermal_terms_by_ωB97M-V_kJ_per_mol": -433.1}, "starts_in_the_search": 12034, "series": ["Ge–SiH₃, with H or SiH₃ on the centre, in which what changes is the number of SiH₃ groups on the centre", "Ge(SiH₃)–SiH₃, with H or OH on the centre, in which what changes is the number of OH groups on the centre", "Ge(SiH₃)–SiH₃, with H or F on the centre, in which what changes is the number of F groups on the centre", "MH₂ with two M′H₃ groups, one of which leaves, in which what changes is the elements M and M′", "GeH₂(SiH₃)–SiH₃ with each etchant"], "structures_ang": {"the separate cluster": ["Si -1.481 -1.152 -0.720", "Ge -0.502 0.791 0.270", "Si 1.864 0.550 0.514", "H -1.223 -2.344 0.131", "H -2.951 -0.991 -0.875", "H -0.888 -1.396 -2.061", "H -0.806 2.025 -0.609", "H -1.141 1.042 1.655", "H 2.465 1.764 1.126", "H 2.170 -0.618 1.382", "H 2.494 0.328 -0.813"], "the reactants' complex": ["Si 2.074 -0.093 0.358", "Ge 0.546 -0.887 -1.299", "Si -1.626 0.098 -1.161", "O -1.146 0.661 2.866", "O -0.759 1.940 2.220", "H 1.607 -0.463 1.718", "H 3.415 -0.699 0.141", "H 2.209 1.384 0.277", "H 0.412 -2.422 -1.167", "H 1.133 -0.604 -2.701", "H -2.517 -0.466 -2.210", "H -2.239 -0.184 0.164", "H -1.547 1.569 -1.349", "H -1.562 0.166 2.141"], "saddle 1": ["Si -1.825 1.048 -0.513", "Ge -0.531 -0.340 0.937", "Si 0.762 -1.944 -0.265", "O 2.132 0.821 -0.751", "O 2.223 2.039 0.095", "H -2.663 0.207 -1.409", "H -0.945 1.897 -1.357", "H -2.730 1.938 0.263", "H 0.372 0.553 1.821", "H -1.500 -1.057 1.912", "H 0.916 -1.572 -1.692", "H 2.096 -2.156 0.352", "H 0.054 -3.257 -0.233", "H 1.637 1.824 0.840"], "intermediate 1": ["Si -0.942 -2.584 0.099", "Ge -0.334 -0.637 1.385", "Si 0.614 1.378 0.022", "O 1.278 2.880 -0.779", "O 1.366 2.698 -2.226", "H 0.225 -3.119 -0.666", "H -1.488 -3.748 0.862", "H -1.979 -2.258 -0.928", "H -1.653 -0.415 2.224", "H 0.581 -1.290 2.492", "H -0.661 1.397 -0.752", "H 0.782 2.142 1.295", "H 1.686 0.478 -0.489", "H 0.526 3.078 -2.539"], "saddle 2": ["Si 0.402 2.479 0.584", "Ge -0.657 0.845 -0.815", "Si 0.230 -1.601 -0.672", "O -0.537 -1.198 0.828", "O -0.548 -2.353 1.948", "H 1.885 2.315 0.554", "H 0.130 3.904 0.232", "H -0.014 2.307 2.006", "H -0.345 1.326 -2.279", "H -2.187 1.140 -0.680", "H 1.588 -1.126 -1.103", "H -0.529 -1.998 -1.902", "H 0.627 -2.996 -0.175", "H -0.045 -3.044 1.473"], "the products' complex": ["Si 1.301 -0.627 1.369", "Ge 0.978 -1.500 -0.839", "Si -1.513 1.849 -0.233", "O -1.978 0.344 0.056", "O -0.791 -1.556 -1.229", "H 0.335 -1.249 2.311", "H 2.681 -0.945 1.828", "H 1.128 0.847 1.397", "H 1.687 -0.642 -1.915", "H 1.462 -2.961 -0.973", "H -1.233 2.648 1.007", "H -2.525 2.660 -0.993", "H -0.254 1.937 -1.048", "H -1.278 -0.803 -0.739"], "held point 1": ["Si 0.926 2.228 0.412", "Ge 1.761 0.973 -1.504", "Si -0.982 -1.499 -0.231", "O -2.365 -2.313 0.341", "O -1.914 -3.438 1.146", "H 1.308 3.669 0.594", "H -0.574 2.250 0.456", "H 1.313 1.588 1.712", "H 3.282 1.426 -1.265", "H 1.452 2.153 -2.546", "H -0.163 -2.446 -1.017", "H -0.228 -0.966 0.922", "H -1.598 -0.443 -1.059", "H -2.216 -3.181 2.038"], "intermediate 2": ["Si 1.980 -0.294 0.653", "Ge 0.578 -2.006 -0.348", "Si -1.689 1.811 -0.027", "O -1.595 0.768 -1.353", "O -2.237 -0.480 -0.956", "H 1.515 0.078 2.028", "H 3.448 -0.557 0.820", "H 1.920 0.991 -0.117", "H 1.608 -2.400 -1.501", "H 1.009 -3.169 0.652", "H -3.107 2.064 0.316", "H -1.024 3.034 -0.529", "H -0.979 1.236 1.136", "H -1.426 -1.075 -0.775"], "saddle 3": ["Si -1.702 -2.545 1.446", "Ge -1.060 -1.232 -0.491", "Si 1.928 2.961 -0.639", "O 2.469 1.396 -0.859", "O 1.110 0.569 -1.056", "H -0.649 -3.548 1.800", "H -1.841 -1.687 2.665", "H -2.976 -3.335 1.390", "H -2.459 -0.511 -0.720", "H -1.254 -2.374 -1.581", "H 1.109 3.078 0.592", "H 1.137 3.425 -1.804", "H 3.168 3.766 -0.510", "H 1.021 0.038 -0.230"]}, "run_times": ["search by a learned potential (OrbMol-v2) plus a model of solvation, 3 runs (11 to 14 atoms): 19 to 1,399 s each on 16 vCPUs (AMD EPYC).", "convergence of saddles, with the descents to their ends, by B3LYP-D4 in C-PCM water, in PySCF, 4 runs (14 atoms): 236 to 530 s each on 4 vCPUs (AMD EPYC, Intel Xeon).", "relaxation of the lowest candidates by B3LYP-D4 in C-PCM water, in PySCF, 10 runs (3 to 14 atoms): 15 to 209 s each on 4 vCPUs (AMD EPYC, Intel Xeon).", "vibrations by B3LYP-D4 in C-PCM water, in PySCF, 8 runs (14 atoms): 95 to 160 s each on 16 vCPUs (AMD EPYC, Intel Xeon).", "vibrations by B3LYP-D4 in C-PCM water, in PySCF, 5 runs (3 to 12 atoms): 7 to 196 s each on 4 vCPUs (AMD EPYC).", "search by a learned potential (OrbMol-v2) plus a model of solvation, 3 runs (3 to 4 atoms): 10 to 60 s each on 4 vCPUs (AMD EPYC).", "def2-TZVPD single points in PySCF, in four functionals in SMD water, and in ωB97M-V also in C-PCM and a vacuum, 13 runs (3 to 14 atoms): 17 to 228 s each on 4 vCPUs (AMD EPYC, Intel Xeon)."]}